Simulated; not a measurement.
{"formula": "CaNi2O4", "space_group": "P2/c", "property": "orbital make-up of the electronic states", "method": {"name": "r²SCAN+U (U = 2.4 eV on Ni), with Löwdin's projections of the states", "program": "our DFT code", "known_error": "In our tests on eleven compounds of Cr to Ni, VASP's U, which acts on other orbitals than our DFT code's, gave the d states 1 to 9 points more of the valence edge, in one made the lowest empty state another band's, and moved the d states' centre up by up to 0.4 eV and the anion's p down by up to 0.6 in the five where those were compared, while another choice of orbitals often changes a share by 10 to 60% of itself."}, "notes": ["Our DFT code projects the states on free atoms' orbitals, made orthogonal by Löwdin's method, and our own script averages over energy, so counts and shares are approximate.", "A shell's centre is the mean energy of the middle 80% of its filled states, over all its element's atoms, and its marks are the means around their 10% and 90% points. Its count includes its share of the bonds, so a formally empty shell has one too.", "What a shell has below the lowest energy that is counted, as in the 2s bands of N, O and F, is left out, so its count can be short.", "Energies are from the valence-band top, and states are counted down to −12 eV. A shell may have gaps between its marks, so its centre is a mean and needn't be a level. Weight in a distant band can pull a mark far out, and the centre too.", "The U lowers the filled states of the shell that it acts on and raises the empty ones, so these figures depend on its size.", "The shares of the highest filled and the lowest empty state are means over any states that are degenerate with them. Those within 0.3 eV can differ, since a flatter band nearby can outweigh that state.", "The rest of the states lies in shells that aren't named, such as most elements' outer s, or in no orbital, as between the atoms. Most metals' empty p shells aren't projected on, so their neighbours' counts and shares take in part of that weight.", "The empty d shell of Ca is projected on for the shares, and not for the counts.", "The d shell of Ca is wide enough to take in part of the neighbours' states, so its weight in the filled states can be too high.", "The remaining notes are on the crystal's structure and ground state.", "In our tests on oxides, the gap in r²SCAN with a U missed measured ones by 0.5 eV on average, and was about as often too wide as too narrow.", "r²SCAN+U can choose the wrong magnetic order, or give one to a crystal that really has none."], "caution": "The crystal's structure or ground state is in some doubt; see the notes after the results.", "structure": {"cell": {"a": 5.842, "b": 4.942, "c": 11.935, "beta": 114.83}, "sites": [["Ca", "2e", 0, 0.1369, 0.25], ["Ca", "2f", 0.5, 0.5272, 0.25], ["Ni", "2a", 0, 0, 0], ["Ni", "2d", 0.5, 0, 0], ["Ni", "4g", 0.2418, 0.4961, 0.9916], ["O", "4g", 0.116, 0.3224, 0.0986], ["O", "4g", 0.1959, 0.1733, 0.9038], ["O", "4g", 0.3029, 0.1838, 0.586], ["O", "4g", 0.3862, 0.328, 0.3969]], "relaxed_in": "r²SCAN+U (U = 2.4 eV on Ni)", "starting_structure": "a calculated one from the Materials Project"}, "values": {"filled_shells": {"Ni 3d": {"electrons_per_atom": 8.1, "centre_eV": -3.56, "lower_mark_eV": -5.8, "upper_mark_eV": -1.4}, "O 2p": {"electrons_per_atom": 5.1, "centre_eV": -3.26, "lower_mark_eV": -5.8, "upper_mark_eV": -1.0}}, "shares_within_0.3_eV_of_the_valence_band_top_percent": {"O 2p": 67, "Ni 3d": 29, "Ca 3d": 2, "the rest": 2}, "shares_within_0.3_eV_of_the_conduction_band_bottom_percent": {"O 2p": 49, "Ni 3d": 43, "Ca 3d": 3, "the rest": 5}, "shares_of_the_highest_filled_state_percent": {"O 2p": 68, "Ni 3d": 29, "Ca 3d": 1, "the rest": 2}, "shares_of_the_lowest_empty_state_percent": {"O 2p": 46, "Ni 3d": 43, "Ca 3d": 2, "the rest": 8}, "other_spins_edge_below_the_valence_band_top_eV": 0.08, "other_spins_edge_above_the_conduction_band_bottom_eV": 0.26, "top_and_bottom_have_opposite_spins": false}, "ground_state": {"method": "r²SCAN+U", "program": "our DFT code", "energy_above_hull_meV_per_atom": 7, "magnetic_order": "ferrimagnetic", "kind_of_order_is_decided_in_this_method": false}, "notes_on_the_results": {"notes": ["The remaining notes are on the crystal's structure and ground state.", "The magnetic order is undecided, since the lowest states are too close to rank with confidence.", "The electrons with a U may settle in several states, and this is the lowest that a search found in this cell."]}, "run_times": {"this_property": ["Our DFT code, r²SCAN+U single point with density of states, 2 runs (28 atoms, 90 k-points, 550-point k-mesh for the density of states, spin-polarised): 2.1 to 2.5 min each on 16 vCPUs (AMD EPYC).", "Of these, the runs added for the analysis of the shells (methods run: r²SCAN+U) used 34 vCPU-minutes.", "Of these, the runs added for the analysis of the band edges (methods run: r²SCAN+U) used 39 vCPU-minutes.", "A calculation may also rest on runs that weren't added for it."]}}